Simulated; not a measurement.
{"formula": "Na4SnS4", "space_group": "P-42_1c", "property": "electronic permittivity and Born charges", "method": {"name": "HSE06 perturbation theory, with the ions held, on the structure from r²SCAN", "program": "dft", "known_error": "In our tests of HSE06 on 19 crystals without moments, the electronic permittivity was typically 2% from the measured one, and at worst 35% too low."}, "notes": ["The indices and the reflectance, at normal incidence, hold well below the gap and above the vibrations, and the polarisability is by Clausius and Mossotti's relation. A single permittivity is a mean over directions, and the single index and the reflectance follow from the mean electronic permittivity. The principal indices are listed lowest first, and the birefringence is their spread.", "Tensors have x along a and y in the plane of a and b, and a Born tensor is that of the atom at its site's listed position, with a row for each direction of the field.", "The structure's stability wasn't tested in HSE06.", "The values leave out spin–orbit coupling.", "The remaining notes are on the crystal's structure and ground state.", "The gap in r²SCAN is typically 20 to 30% too narrow, by our tests."], "structure": {"cell": {"a": 7.827, "c": 6.965}, "sites": [["Na", "8e", 0.0925, 0.303, 0.4702], ["Sn", "2a", 0, 0, 0], ["S", "8e", 0.0943, 0.7605, 0.8107]], "relaxed_in": "r²SCAN", "starting_structure": "a calculated one from the Materials Project"}, "values": {"electronic_permittivity": 3.74, "refractive_index": 1.93, "principal_refractive_indices": [1.915, 1.944, 1.944], "birefringence": 0.028, "reflectance_below_the_gap": 0.101, "electronic_polarisability_Å3_per_formula_unit": 24.3, "electronic_permittivity_tensor": [[3.78, 0, 0], [0, 3.78, 0], [0, 0, 3.67]], "born_charges_e": [{"site": "Na", "mean": 1.12, "tensor": [[1.27, 0.08, 0.09], [0.06, 0.95, -0.01], [-0.18, 0.14, 1.13]]}, {"site": "Sn", "mean": 2.76, "tensor": [[2.94, -0.07, 0], [0.07, 2.94, 0], [0, 0, 2.41]]}, {"site": "S", "mean": -1.81, "tensor": [[-1.58, 0.26, 0.08], [0.15, -2.11, -0.41], [0.1, -0.32, -1.74]]}]}, "ground_state": {"method": "r²SCAN", "program": "dft", "energy_above_hull_meV_per_atom": 0, "magnetic_order": "none"}, "run_times": {"this_property": ["HSE06 single point (18 atoms, 3×3×3 k-mesh): 29 s on 16 vCPUs (AMD EPYC).", "HSE06 DFPT permittivity and Born charges with their ground state (18 atoms, 3×3×3 k-mesh, further k-points of its own for the field's response): 66 s on 32 vCPUs (AMD EPYC).", "Together these used 43 vCPU-minutes."]}}